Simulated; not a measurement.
{"formula": "Ra2SrNpO6", "space_group": "P2_1/c", "property": "Bader charges", "method": {"name": "r²SCAN+U (U = 1 eV on Np), with Bader's analysis of the density", "program": "our DFT code", "known_error": "In our tests on over 100 crystals, our DFT code's and VASP's mean charges of an element differed by 0.01 e in the median, and by about 0.3 e at most, in perchlorates, where our DFT code's match a calculation with all the electrons."}, "notes": ["A Bader charge is not an oxidation state: in a salt it's usually smaller, and in an alloy it also counts how the atoms share the space.", "Our own script averages the atoms' charges, and gives any maximum of the density on a bond between two like atoms of a non-metal or metalloid to those atoms.", "The values leave out spin–orbit coupling.", "The remaining notes are on the crystal's structure and ground state.", "Nearly all the compounds of Ra from which the hull is built are copies of like elements' compounds, so a missing competing phase is likelier than usual.", "The ground state's moments on neptunium are the spins alone, without the orbital moments that spin–orbit coupling brings. The real moments on neptunium, and their order, may be quite different, or they may vanish.", "With spin–orbit coupling a gap in r²SCAN+U is usually too narrow, so it needn't be nearer the real one than the gap without.", "r²SCAN+U can choose the wrong magnetic order, or give one to a crystal that really has none."], "caution": "The crystal's structure or ground state is in some doubt; see the notes after the results.", "values": {"mean_charges_e": {"Ra": 1.63, "Sr": 1.6, "Np": 2.77, "O": -1.27}, "mean_basin_volumes_Å3": {"Ra": 27.9, "Sr": 16.0, "Np": 13.7, "O": 15.5}}, "structure": {"cell": {"a": 6.357, "b": 6.296, "c": 10.907, "beta": 125.26}, "sites": [["Ra", "4e", 0.2559, 0.0144, 0.7508], ["Sr", "2a", 0, 0, 0], ["Np", "2d", 0.5, 0, 0.5], ["O", "4e", 0.2043, 0.0107, 0.2729], ["O", "4e", 0.2912, 0.7117, 0.036], ["O", "4e", 0.3311, 0.2506, 0.0388]], "relaxed_in": "r²SCAN+U (U = 1 eV on Np)", "starting_structure": "a guess, made by putting other elements into another crystal's structure, with its cell estimated from like compounds, by learned potentials and a fit to DFT's volumes"}, "ground_state": {"method": "r²SCAN+U", "program": "our DFT code", "energy_above_hull_meV_per_atom": 0, "magnetic_order": "antiferromagnetic"}, "notes_on_the_results": {"notes": ["The remaining notes are on the crystal's structure and ground state.", "The ground state's band edges weren't searched for again with spin–orbit coupling, so its gap with that may be too wide."]}, "run_times": {"this_property": ["Our DFT code, r²SCAN+U single point with Bader charges (40 atoms, 54 k-points, spin-polarised): 65 s on 16 vCPUs (AMD EPYC)."]}}